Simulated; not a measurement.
{"formula": "Tl3YAc2S6", "space_group": "C2/m", "property": "band gap", "method": {"name": "HSE06, without phonons or spin–orbit coupling, but for the values that name the coupling", "program": "dft", "known_error": "In our tests on 150 semiconductors to which it gave 1 to 4 eV, HSE06 missed the measured gap by 0.3 eV on average, and was up to about 1 eV too narrow in ionic ones."}, "notes": ["HSE06's band edges were sought on its k-mesh, at points where the ground state's bands lie at or near their edges, and where its own levels pointed to a narrower gap. So a place that symmetry doesn't fix is usually taken from those bands, and is only rough.", "The change that spin–orbit coupling makes to the gap is from HSE06 made self-consistent with it.", "In our tests on 16 gaps under 4 eV, HSE06 with the coupling was 0.2 eV narrower than measured on average, and it can be 1 eV narrower in an ionic crystal.", "Coordinates of k are in the reciprocal axes of the conventional cell."], "values": {"band_gap_eV": 2.52, "gap_type": "indirect", "valence_top_at": "zone-boundary point k = (0, 0, 0.5)", "conduction_bottom_at": "near k = (0.33, 1, −0.42)", "least_direct_gap_eV": 2.72, "least_direct_gap_at": "zone-boundary point k = (0, 0, 0.5)", "band_gap_with_spin_orbit_eV": 2.46, "least_direct_gap_with_spin_orbit_eV": 2.6}, "structure": {"cell": {"a": 7.412, "b": 12.804, "c": 7.758, "beta": 108.44}, "sites": [["Tl", "2a", 0, 0, 0], ["Tl", "4g", 0, 0.3335, 0], ["Y", "2d", 0, 0.5, 0.5], ["Ac", "4h", 0, 0.1667, 0.5], ["S", "4i", 0.2584, 0, 0.7137], ["S", "8j", 0.2253, 0.3441, 0.7074]], "relaxed_in": "r²SCAN+rVV10", "starting_structure": "a calculated one from the Alexandria database"}, "ground_state": {"method": "r²SCAN+rVV10", "program": "dft", "energy_above_hull_meV_per_atom": 44, "band_gap_eV": 2.14, "band_gap_with_spin_orbit_eV": 2.07, "magnetic_order": "none"}, "run_times": {"this_property": ["HSE06 single point with band energies (12 atoms, 3×3×3 k-mesh, bands at 8 k-points): 25 s on 32 vCPUs (Intel Xeon).", "HSE06 single point with band energies (12 atoms, 18 k-points, bands at 1 k-point): 21 s on 16 vCPUs (Intel Xeon).", "HSE06+SOC single point with band energies (12 atoms, 18 k-points, bands at 1 k-point): 11 min on 32 vCPUs (Intel Xeon).", "Together these used 6.0 vCPU-hours."]}}